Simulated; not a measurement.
{"formula": "Zn(N3)2", "space_group": "P2_1/c", "property": "surface energy and band edges", "of": {"face": "(0 1 0)", "termination": "N, with N at 0.94 Å beneath it as cut"}, "method": {"name": "r²SCAN+rVV10 on a slab, with HSE06 for the band edges that are marked so", "program": "dft", "known_error": "In our tests on ten faces, ionisation energies were on average 0.4 eV off in HSE06 and 0.8 in r²SCAN, and up to 1.1 and 1.7 too low (MgO), and seven faces' affinities 0.3 and 0.4 eV off on average, and up to 0.9 and 1.2; the surface energy is untested."}, "notes": ["Layers, chains or molecules can stay where the learned potential left them, with forces under the limit, so the outer atoms' moves are unsure.", "The cut isn't flat, but goes round some atoms.", "The cut breaks no bond between nearest neighbours.", "The slab is bare and stoichiometric. A learned potential (PET-OMat) chose its cut and starting positions, from which r²SCAN+rVV10 relaxed it, with its middle held. A reconstruction may have been missed.", "The remaining notes are on the crystal's structure and ground state.", "r²SCAN makes azides too stable beside N₂. So an azide can seem stable though the real one would release energy by giving off N₂.", "The gap in r²SCAN+rVV10 is typically 20 to 30% too narrow, by our tests."], "structure": {"cell": {"a": 3.433, "b": 16.053, "c": 7.275, "beta": 111.31}, "sites": [["Zn", "4e", 0.0558, 0.0847, 0.1026], ["N", "4e", 0.1604, 0.5378, 0.6741], ["N", "4e", 0.1965, 0.74, 0.6392], ["N", "4e", 0.2962, 0.7016, 0.2324], ["N", "4e", 0.3633, 0.0961, 0.5355], ["N", "4e", 0.3938, 0.6386, 0.3318], ["N", "4e", 0.4065, 0.5677, 0.8233]], "relaxed_in": "r²SCAN+rVV10", "starting_structure": "a calculated one from the Materials Project", "slab": {"atoms": 56, "thickness_A": 32.1, "surface_cell": {"a": 3.43, "b": 6.82, "gamma": 83.4}}}, "values": {"surface_energy_J_per_m2": 0.19, "ionisation_energy_eV": 7.35, "electron_affinity_eV": 3.5, "ionisation_energy_hse06_eV": 7.84, "electron_affinity_hse06_eV": 2.93, "gap_at_face_eV": 3.85, "tensile_surface_stress_averaged_over_directions_N_per_m": 0.2, "outer_atoms_move_out_from_slab_middle_A": {"N": -0.09}}, "ground_state": {"method": "r²SCAN+rVV10", "program": "dft", "energy_above_hull_meV_per_atom": 405, "magnetic_order": "none"}, "run_times": {"this_property": ["The learned potential PET-OMat, first guess at the structure, which DFT may not use (28 atoms): 9 s on 4 vCPUs (AMD EPYC).", "The learned potential PET-OMat, screening and relaxations of candidate slabs, 4 runs: from 4.8 min (at most 128 atoms, 1 face) to 17 min (at most 128 atoms, 13 faces) on 16 vCPUs, summing to 33 min.", "r²SCAN+rVV10 relaxation in a fixed cell, 5 runs (cell with vacuum): from 13 s (28 atoms, 15 k-points, 6 steps) to 49 s (84 atoms, 5 k-points, 7 steps) on 16 vCPUs, summing to 2.8 min.", "r²SCAN+rVV10 relaxation in a fixed cell (56 atoms, 5 k-points, cell with vacuum, 8 steps): 4 s on one H100 GPU.", "r²SCAN+rVV10 single point, 7 runs: from 12 s (28 atoms, 48 k-points) to 78 s (56 atoms, 12 k-points, cell with vacuum) on 4 vCPUs, summing to 4.8 min.", "r²SCAN+rVV10 single point, 5 runs (cell with vacuum): from 10 s (56 atoms, 4 k-points) to 46 s (84 atoms, 12 k-points) on 16 vCPUs, summing to 2.3 min.", "r²SCAN+rVV10 single point with band energies, 3 runs (cell with vacuum): from 48 s (56 atoms, 18 k-points, bands at 38 k-points) to 85 s (84 atoms, 12 k-points, bands at 23 k-points) on 16 vCPUs (AMD EPYC), summing to 3.3 min.", "r²SCAN+rVV10 single point with band energies, 2 runs (28 atoms, bands at 1 k-point): 11 s (18 k-points) and 14 s (24 k-points) on 4 vCPUs (AMD EPYC).", "HSE06 single point with band energies (28 atoms, 18 k-points, bands at 5 k-points): 23 s on 16 vCPUs (AMD EPYC).", "HSE06 single point, 3 runs (cell with vacuum): from 3.7 min (28 atoms, 8 k-points) to 12 min (56 atoms, 4 k-points) on 16 vCPUs (AMD EPYC), summing to 25 min.", "Together these used 18 vCPU-hours and 4 s of an H100.", "These runs were for 3 cuts of its faces together."]}}